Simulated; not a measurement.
{"formula": "CaCr2(P2O7)2", "space_group": "P1", "property": "refractive index and optical absorption", "method": {"name": "r²SCAN+U by independent particles, moved to HSE06's gap, without excitons, local fields, phonons or spin–orbit coupling", "program": "dft", "known_error": "We have no test on magnets, and in our tests on 54 other crystals with direct gaps over 1.2 eV, it missed the refractive index measured below the gap by 3% on average."}, "notes": ["In a magnet one shift for all transitions is crude, and those within an ion's own shell, which colour many such crystals, are missing.", "The onsets share the error of HSE06's gap. In our tests on 44 magnetic insulators of 3d metals, HSE06 missed the measured gap, mostly an edge of absorption, by 0.7 eV on average, and was usually too wide.", "The remaining notes are on the crystal's structure and ground state.", "In our tests on oxides, the gap in r²SCAN with a U missed measured ones by 0.5 eV on average, and was about as often too wide as too narrow.", "r²SCAN+U can choose the wrong magnetic order, or give one to a crystal that really has none."], "caution": "Some of these results are doubtful; see the notes after them.", "structure": {"cell": {"a": 6.924, "b": 6.311, "c": 6.276, "alpha": 82.14, "beta": 86.53, "gamma": 65.06}, "sites": [["Ca", "1a", 0.1058, -0.0685, 0.0736], ["Cr", "1a", 0.4111, 0.2113, 0.2358], ["Cr", "1a", 0.9873, 0.3667, 0.5239], ["P", "1a", 0.4342, 0.0797, 0.7537], ["P", "1a", 0.5484, 0.6293, 0.2782], ["P", "1a", 0.8425, 0.9439, 0.4922], ["P", "1a", 0.9493, 0.4965, 1.0077], ["O", "1a", -0.0252, 0.6882, 0.4615], ["O", "1a", 0.0169, 0.6866, 0.9353], ["O", "1a", 0.0776, 0.3265, 0.2088], ["O", "1a", 0.3139, 0.2405, 0.5475], ["O", "1a", 0.3566, 0.8961, 0.8263], ["O", "1a", 0.4139, 0.893, 0.2785], ["O", "1a", 0.3924, 0.5334, 0.2212], ["O", "1a", 0.4377, 0.2273, 0.9243], ["O", "1a", 0.6754, 0.9542, 0.6757], ["O", "1a", 0.68, 0.5034, 0.477], ["O", "1a", 0.7095, 0.6041, 0.0812], ["O", "1a", 0.7202, 0.0776, 0.2824], ["O", "1a", 0.9636, 0.3343, 0.842], ["O", "1a", 0.9883, 0.0525, 0.5456]], "relaxed_in": "r²SCAN+U (U = 1 eV on Cr)", "starting_structure": "a calculated one from the Materials Project"}, "values": {"refractive_index_at_long_wavelengths": 1.71, "electronic_permittivity": 2.93, "refractive_index_at_589_nm": 1.73, "refractive_index_at_589_nm_by_polarisation": {"at 49° from c": 1.72, "at 50° from c": 1.74, "at 26° from b": 1.75}, "birefringence_at_long_wavelengths": 0.029, "birefringence_at_589_nm": 0.033, "abbe_number": 48, "onset_of_direct_absorption_at_1_per_μm_eV": 4.82, "onset_above_band_gap_eV": 0.4, "onset_of_direct_absorption_at_10_per_μm_eV": 5.96, "direct_absorption_at_589_nm_per_μm": 0, "efficiency_of_an_ideal_solar_cell_0.5_μm_thick_by_direct_absorption_percent": 0.0}, "ground_state": {"method": "r²SCAN+U", "program": "dft", "energy_above_hull_meV_per_atom": 19, "magnetic_order": "antiferromagnetic"}, "notes_on_the_results": {"notes": ["Every transition is moved up by 1.53 eV, which makes the least direct gap 4.42 eV, as in HSE06. That is also its band gap.", "The transition across r²SCAN+U's least direct gap is weak: its Kane energy 2|p|²/m is 0.02 eV, as a mean over polarisations. No transition at that point up to 3.0 eV higher has a mean Kane energy of 1 eV.", "Direct absorption that is under 1 per μm, but can still matter in a thick piece, begins at the least direct gap of 4.42 eV.", "Some polarisation reaches 1 per μm at 4.43 eV, but from 4.56 to 4.78 eV none does, and only at 5.06 eV do they all. The first polarisation lies along c and the last at 46° from c, 47° apart. In between, the strongest absorption falls back to 0.60 per μm, at 4.68 eV.", "Up to 11 eV, the mean ε₂, smoothed by 0.1 eV, has a peak of 1.8 at 7.2 eV.", "A weaker band lies below the main absorption, and the onset at 1 per μm may be either's.", "The remaining notes are on the crystal's structure and ground state.", "The crystal's relaxation moved far from the starting structure."]}, "run_times": {"this_property": ["HSE06 single point with band energies (42 atoms, 18 k-points, bands at 6 k-points, spin-polarised): 2.0 min on 16 vCPUs (AMD EPYC).", "r²SCAN+U single point with independent-particle optics (42 atoms, 90 k-points, 45-point k-mesh for the optics, 284 bands, k·p interpolation between the k-points, spin-polarised): 3.5 min on 16 vCPUs (AMD EPYC).", "r²SCAN+U single point with independent-particle optics (42 atoms, 90 k-points, 1 k-point for the optics, 92 empty bands, spin-polarised): 2.4 min on 16 vCPUs (AMD EPYC).", "Together these used 2.1 vCPU-hours."]}}